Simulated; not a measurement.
{"subject": "A step of wet etching: the Si–N bond of Si(NH₂)₃–NHSiH₃, attacked in water by NH₃, with 3 further water molecules", "context": "The cluster is a free molecule that stands for one site of silicon nitride, with no lattice to hold it. The etchant is met in ammonia and the SC-1 clean. Clusters and etchants are crossed systematically, so this needn't be a workable etch, and one step's rate isn't a film's etch rate.", "cluster_smiles": "N[Si:1](N)(N)[NH:2][SiH3]", "etchant_smiles": "[NH3:3]", "numbered_atoms": "1 is the centre, 2 leaves it, and 3 or an atom like it attacks. Protons on N, O, S and halogens are free to move, so the names are of the starting forms.", "total_charge": 0, "method": {"search": "A learned potential (OrbMol-v2), with a correction for the solvent that we fitted to DFT, searched at random for the complexes, intermediates and saddles, with protons passing directly or by way of the other molecules. It kept only paths on which the named etchant breaks the named bond, though a water may bind the centre too, and which leave the cluster's other bonds whole. So an attack by another of the molecules, on another bond or on a capping group may be faster. Most of that search ran on a quicker network that we taught to copy the potential, which then refined the lowest. All structures are closed shells, so no path by way of radicals, or of the solid's own electrons and holes, was searched.", "structures_and_vibrations": "B3LYP-D4 in PySCF, in a C-PCM continuum of water with SMD's radii (but at least 2 Å for metals), then converged the lowest candidates, followed each saddle downhill to both its ends by relaxations in short steps, and gave the vibrations, by differences of its forces. Its basis is def2-SVP on H to F, and def2-TZVP on heavier atoms without the main groups' f functions, with diffuse functions on N, chalcogens and halogens. Every structure, vibration and energy here is from DFT or beyond. ", "energies": "Final energies are single points by PySCF, in the def2-TZVPD basis with density fitting, in SMD's continuum of water at 25 °C, with SMD18's radii for Br and I and at least 2 Å for each metal. Elements past Kr have def2's scalar-relativistic core potentials, and there is no other relativity, no spin–orbit coupling and no counterpoise correction. The second continuum is C-PCM, with 1.2 times the van der Waals radii (1.32 Å for H, and at least 2.4 Å for metals) and no surface tensions. The values in a vacuum are on the same structures. There most ions with two or more negative charges don't bind their last electrons, which only the basis holds in. CCSD(T) is a composite estimate of its basis limit in a vacuum, with ωB97M-V's solvation energy added: Hartree–Fock in quadruple zeta, MP2's correlation extrapolated from triple and quadruple zeta (both by PySCF), and Psi4's DLPNO-CCSD(T) less its local MP2 in triple zeta, with its normal cut-offs, but for a tight one on pairs and looser ones on triples. The bases are jun-cc-pV(n+d)Z for H, B to F and Al to Cl, cc-pwCVnZ for the d block, and aug-cc-pwCVnZ less its highest diffuse shell for the heavier p block, with core potentials from Cu on. The d block's outer cores and the heavier p block's d shells are correlated, and other cores are frozen. On 14 small reactions of ours, the local approximation was 0.014 eV (0.6% of their mean size) from canonical CCSD(T) on average, and at most 0.04 eV (3%), and bound every complex a little too weakly.", "charges_and_bond_orders": "Charges, Wiberg's bond orders (both in intrinsic atomic orbitals) and frontier levels are ωB97M-V's in SMD. Atoms are numbered by their lines in that point's own structure, and angles are in degrees.", "free_energies": "A free energy adds to each method's energy the zero-point and thermal terms of a rigid rotor and harmonic oscillator, with Grimme's free-rotor entropy for soft modes, at 1 mol/L. Each state is the lowest arrangement that was found for it, with no symmetry number or entropy of conformers, so values are for one bond. Changes of conformer and of hydrogen bonds, the moves of protons away from an intermediate's centre or within the reactants' and products' complexes, and a metal's uptake of water are all taken to be fast.", "barriers_and_rates": "The barrier is the largest rise in free energy along the path, from the separate reactants, their complex, or any intermediate that is reached before that rise's top. B3LYP-D4, with estimated thermal terms, judges which minima off the path are so reached. But where such a minimum seemed deep enough to raise the barrier, and its way in lay within about 30 kJ/mol of that top, ωB97M-V at 25 °C settles it for all methods. Every method's barrier is along the path that is lowest by ωB97M-V, which needn't be its own lowest. Rates are Eyring's, with no tunnelling or recrossing. The continuum is that of pure water at 25 °C at every temperature, which is a rough stand-in for a hot or concentrated bath, and its own entropy is counted in the energy. Bringing molecules together costs a gas's entropy here, so a barrier from the separate reactants probably grows too fast with temperature, by roughly 15 kJ/mol in 100 K, and these rates give no reliable activation energy."}, "known_errors": "These calculations missed their check against measurements, in every method. On 31 measured rates of molecules in water, ωB97M-V's barriers are 13 kJ/mol (17%) off on average, which is over a hundredfold in rate. It orders 49 of 53 clearly different pairs of molecules' rates rightly, but its differences are about as far off as the measured ones are large. Against 19 etch rates of Si, Ge and their compounds, each taken as one site's barrier, it's 27 kJ/mol (30%) off, and orders only 16 of 21 clear pairs rightly, so it doesn't predict selectivities. Its 22 activation energies are 30 kJ/mol (51%) too low on average. No molecule tested an oxidation, fluoride's attack on Si, or any bond of Si or Ge but Si–O, and nothing tested HfO₂, ZrO₂, a low-k film or any III–V compound but AlN. For Si–N bonds, ωB97M-V's barriers are 38 kJ/mol (40%) too low on average against six etch rates of silicon nitride, and they wrongly make it faster than silica in dilute HF. In our own tests, three new searches in place of the one, with an earlier and less thorough way of following them up, moved 102 barriers by 4 kJ/mol (6%) on average, 13 of them by over 10, and by at most 26. Converging and vibrating the structures again in a triple-zeta basis on every atom moved 21 smaller cases' barriers by 1.2 kJ/mol (1.4%) on average, and by at most 4. The forces leave out the grid's response. Adding it, on a finer grid, moved 34 structures' free energies by 0.3 kJ/mol on average (0.4% of a typical barrier), and by at most 3.", "separate_reactants": {"about": "The zero of every level is the cluster alone at 1 mol/L, and the etchant together with its waters at 1 mol/L, each in the continuum.", "cluster": {"centre": "Si2", "centre's_charge": 1.74, "centre's_neighbours": [{"atoms": "Si2–N5", "group": "NH(Si), which leaves", "length_ang": 1.733, "bond_order": 0.74, "charge": -1.2, "hydrogen_bonds_accepted": 0}, {"atoms": "Si2–N1", "group": "NH₂", "length_ang": 1.723, "bond_order": 0.79, "charge": -1.05, "hydrogen_bonds_accepted": 0, "angle_from_the_leaving_atom": 103}, {"atoms": "Si2–N3", "group": "NH₂", "length_ang": 1.719, "bond_order": 0.81, "charge": -1.06, "hydrogen_bonds_accepted": 0, "angle_from_the_leaving_atom": 121}, {"atoms": "Si2–N4", "group": "NH₂", "length_ang": 1.72, "bond_order": 0.81, "charge": -1.05, "hydrogen_bonds_accepted": 0, "angle_from_the_leaving_atom": 104}], "highest_filled_eV": -9.282, "lowest_empty_eV": 0.824}, "etchant_with_its_waters": {"molecules": "NH₃ + 3 H₂O", "highest_filled_eV": -10.594, "imaginary_modes_counted_as_real_per_cm": ["14i"]}}, "mechanism": "associative: the centre takes a new group, and the bond breaks afterwards", "lowest_path_found": [{"point": "the reactants' complex", "molecules": "Si₂H₁₀N₄ + NH₃ + 3 H₂O", "free_energy_at_25_C_kJ_per_mol": {"ωB97M-V": 21.4, "PBE0-D3(BJ)": 15.2, "r²SCAN-D4": 15.3, "LC-ωPBE-D3(BJ)": 21.0, "ωB97M-V in C-PCM": 27.6}, "energy_without_thermal_terms_by_ωB97M-V_kJ_per_mol": -42.3, "centre": "Si2", "centre's_charge": 1.75, "centre's_neighbours": [{"atoms": "Si2–N5", "group": "NH(Si), which leaves", "length_ang": 1.722, "bond_order": 0.77, "charge": -1.19, "hydrogen_bonds_accepted": 0}, {"atoms": "Si2–N1", "group": "NH₂", "length_ang": 1.735, "bond_order": 0.77, "charge": -1.02, "hydrogen_bonds_accepted": 1, "angle_from_the_leaving_atom": 105}, {"atoms": "Si2–N3", "group": "NH₂", "length_ang": 1.715, "bond_order": 0.82, "charge": -1.04, "hydrogen_bonds_accepted": 0, "angle_from_the_leaving_atom": 104}, {"atoms": "Si2–N4", "group": "NH₂", "length_ang": 1.737, "bond_order": 0.76, "charge": -1.02, "hydrogen_bonds_accepted": 1, "angle_from_the_leaving_atom": 116}], "imaginary_modes_counted_as_real_per_cm": ["23i"]}, {"point": "saddle 1", "what": "Between the two ends of its descents, Si2–N7 forms.", "unstable_mode_per_cm": "122i", "that_mode_mostly_changes": ["Si2–N7"], "free_energy_at_25_C_kJ_per_mol": {"ωB97M-V": 56.4, "PBE0-D3(BJ)": 52.3, "r²SCAN-D4": 53.1, "LC-ωPBE-D3(BJ)": 54.4, "ωB97M-V in C-PCM": 66.9}, "energy_without_thermal_terms_by_ωB97M-V_kJ_per_mol": -11.8, "centre": "Si2", "centre's_charge": 1.7, "centre's_neighbours": [{"atoms": "Si2–N5", "group": "NH(Si), which leaves", "length_ang": 1.736, "bond_order": 0.76, "charge": -1.18, "hydrogen_bonds_accepted": 0}, {"atoms": "Si2–N1", "group": "NH₂", "length_ang": 1.746, "bond_order": 0.76, "charge": -0.99, "hydrogen_bonds_accepted": 1, "angle_from_the_leaving_atom": 115}, {"atoms": "Si2–N3", "group": "NH₂", "length_ang": 1.777, "bond_order": 0.7, "charge": -1.0, "hydrogen_bonds_accepted": 1, "angle_from_the_leaving_atom": 103}, {"atoms": "Si2–N4", "group": "NH₂", "length_ang": 1.746, "bond_order": 0.76, "charge": -1.0, "hydrogen_bonds_accepted": 1, "angle_from_the_leaving_atom": 118}, {"atoms": "Si2–N7", "group": "NH₃", "length_ang": 2.53, "bond_order": 0.18, "charge": -0.82, "hydrogen_bonds_accepted": 0, "angle_from_the_leaving_atom": 81}]}, {"point": "intermediate 1", "what": "an adduct", "molecules": "Si₂H₁₃N₅ + 3 H₂O", "free_energy_at_25_C_kJ_per_mol": {"ωB97M-V": 55.6, "PBE0-D3(BJ)": 48.5, "r²SCAN-D4": 48.7, "LC-ωPBE-D3(BJ)": 50.3, "ωB97M-V in C-PCM": 67.6}, "energy_without_thermal_terms_by_ωB97M-V_kJ_per_mol": -18.0, "centre": "Si2", "centre's_charge": 1.68, "centre's_neighbours": [{"atoms": "Si2–N5", "group": "NH(Si), which leaves", "length_ang": 1.752, "bond_order": 0.74, "charge": -1.17, "hydrogen_bonds_accepted": 0}, {"atoms": "Si2–N1", "group": "NH₂", "length_ang": 1.762, "bond_order": 0.73, "charge": -1.0, "hydrogen_bonds_accepted": 1, "angle_from_the_leaving_atom": 116}, {"atoms": "Si2–N3", "group": "NH₂", "length_ang": 1.816, "bond_order": 0.64, "charge": -0.99, "hydrogen_bonds_accepted": 1, "angle_from_the_leaving_atom": 99}, {"atoms": "Si2–N4", "group": "NH₂", "length_ang": 1.757, "bond_order": 0.75, "charge": -1.0, "hydrogen_bonds_accepted": 1, "angle_from_the_leaving_atom": 120}, {"atoms": "Si2–N7", "group": "NH₃", "length_ang": 2.149, "bond_order": 0.33, "charge": -0.77, "hydrogen_bonds_accepted": 0, "angle_from_the_leaving_atom": 85}], "imaginary_modes_counted_as_real_per_cm": ["8i"]}, {"point": "saddle 2", "what": "Between the two ends of its descents, H17 moves from O8 to N5.", "unstable_mode_per_cm": "781i", "that_mode_mostly_changes": ["O8–H17", "N5–H17"], "free_energy_at_25_C_kJ_per_mol": {"ωB97M-V": 91.6, "PBE0-D3(BJ)": 83.9, "r²SCAN-D4": 79.3, "LC-ωPBE-D3(BJ)": 83.0, "ωB97M-V in C-PCM": 102.7}, "energy_without_thermal_terms_by_ωB97M-V_kJ_per_mol": 34.9, "note": "By ωB97M-V, with the thermal terms, it lies under a neighbouring minimum, and so is no barrier from that side.", "centre": "Si2", "centre's_charge": 1.67, "centre's_neighbours": [{"atoms": "Si2–N5", "group": "NH₂(Si), which leaves", "length_ang": 1.917, "bond_order": 0.5, "charge": -1.02, "hydrogen_bonds_accepted": 0}, {"atoms": "Si2–N1", "group": "NH₂", "length_ang": 1.744, "bond_order": 0.76, "charge": -1.04, "hydrogen_bonds_accepted": 0, "angle_from_the_leaving_atom": 91}, {"atoms": "Si2–N3", "group": "NH₂", "length_ang": 1.74, "bond_order": 0.78, "charge": -1.05, "hydrogen_bonds_accepted": 0, "angle_from_the_leaving_atom": 94}, {"atoms": "Si2–N4", "group": "NH₂", "length_ang": 1.739, "bond_order": 0.78, "charge": -1.05, "hydrogen_bonds_accepted": 0, "angle_from_the_leaving_atom": 93}, {"atoms": "Si2–N7", "group": "NH₃", "length_ang": 2.05, "bond_order": 0.39, "charge": -0.76, "hydrogen_bonds_accepted": 0, "angle_from_the_leaving_atom": 179}], "other_changing_bonds": [{"atoms": "N5–H17", "length_ang": 1.218, "bond_order": 0.51}, {"atoms": "O8–H17", "length_ang": 1.312, "bond_order": 0.35}]}, {"point": "intermediate 2", "what": "an adduct", "molecules": "Si₂H₁₄N₅⁺ + OH⁻ + 2 H₂O", "free_energy_at_25_C_kJ_per_mol": {"ωB97M-V": 95.7, "PBE0-D3(BJ)": 87.4, "r²SCAN-D4": 82.7, "LC-ωPBE-D3(BJ)": 87.7, "ωB97M-V in C-PCM": 112.1}, "energy_without_thermal_terms_by_ωB97M-V_kJ_per_mol": 27.0, "centre": "Si2", "centre's_charge": 1.67, "centre's_neighbours": [{"atoms": "Si2–N5", "group": "NH₂(Si), which leaves", "length_ang": 1.94, "bond_order": 0.48, "charge": -0.99, "hydrogen_bonds_accepted": 0}, {"atoms": "Si2–N1", "group": "NH₂", "length_ang": 1.726, "bond_order": 0.81, "charge": -1.04, "hydrogen_bonds_accepted": 0, "angle_from_the_leaving_atom": 93}, {"atoms": "Si2–N3", "group": "NH₂", "length_ang": 1.76, "bond_order": 0.73, "charge": -1.01, "hydrogen_bonds_accepted": 1, "angle_from_the_leaving_atom": 93}, {"atoms": "Si2–N4", "group": "NH₂", "length_ang": 1.737, "bond_order": 0.78, "charge": -1.04, "hydrogen_bonds_accepted": 0, "angle_from_the_leaving_atom": 90}, {"atoms": "Si2–N7", "group": "NH₃", "length_ang": 2.027, "bond_order": 0.41, "charge": -0.76, "hydrogen_bonds_accepted": 0, "angle_from_the_leaving_atom": 179}]}, {"point": "saddle 3", "what": "Between the two ends of its descents, Si2–N5 breaks and H26 moves from N3 to O9.", "unstable_mode_per_cm": "850i", "that_mode_mostly_changes": ["O9–H26", "N3–H26"], "free_energy_at_25_C_kJ_per_mol": {"ωB97M-V": 109.7, "PBE0-D3(BJ)": 98.1, "r²SCAN-D4": 94.2, "LC-ωPBE-D3(BJ)": 102.3, "ωB97M-V in C-PCM": 127.5}, "energy_without_thermal_terms_by_ωB97M-V_kJ_per_mol": 35.4, "centre": "Si2", "centre's_charge": 1.68, "centre's_neighbours": [{"atoms": "Si2–N5", "group": "NH₂(Si), which leaves", "length_ang": 2.168, "bond_order": 0.32, "charge": -0.94, "hydrogen_bonds_accepted": 0}, {"atoms": "Si2–N1", "group": "NH₂", "length_ang": 1.729, "bond_order": 0.82, "charge": -1.04, "hydrogen_bonds_accepted": 0, "angle_from_the_leaving_atom": 86}, {"atoms": "Si2–N3", "group": "NH₃", "length_ang": 1.872, "bond_order": 0.56, "charge": -0.85, "hydrogen_bonds_accepted": 0, "angle_from_the_leaving_atom": 178}, {"atoms": "Si2–N4", "group": "NH₂", "length_ang": 1.752, "bond_order": 0.75, "charge": -1.01, "hydrogen_bonds_accepted": 1, "angle_from_the_leaving_atom": 87}, {"atoms": "Si2–N7", "group": "NH₂", "length_ang": 1.755, "bond_order": 0.74, "charge": -1.0, "hydrogen_bonds_accepted": 1, "angle_from_the_leaving_atom": 85}], "other_changing_bonds": [{"atoms": "N3–H26", "length_ang": 1.225, "bond_order": 0.51}, {"atoms": "O9–H26", "length_ang": 1.305, "bond_order": 0.36}]}, {"point": "the products' complex", "molecules": "SiH₁₀N₄O + SiH₅N + 2 H₂O", "free_energy_at_25_C_kJ_per_mol": {"ωB97M-V": 19.1, "PBE0-D3(BJ)": 17.0, "r²SCAN-D4": 8.7, "LC-ωPBE-D3(BJ)": 16.3, "ωB97M-V in C-PCM": 31.3}, "energy_without_thermal_terms_by_ωB97M-V_kJ_per_mol": -48.4, "centre": "Si2", "centre's_charge": 1.7, "centre's_neighbours": [{"atoms": "Si2–N5", "group": "NH₂(Si), which leaves", "length_ang": 3.631, "bond_order": 0, "charge": -1.04, "hydrogen_bonds_accepted": 1}, {"atoms": "Si2–N1", "group": "NH₂", "length_ang": 1.743, "bond_order": 0.77, "charge": -1.05, "hydrogen_bonds_accepted": 0}, {"atoms": "Si2–N3", "group": "NH₂", "length_ang": 1.74, "bond_order": 0.78, "charge": -1.05, "hydrogen_bonds_accepted": 0}, {"atoms": "Si2–N4", "group": "NH₃", "length_ang": 2.01, "bond_order": 0.41, "charge": -0.76, "hydrogen_bonds_accepted": 0}, {"atoms": "Si2–N7", "group": "NH₃", "length_ang": 2.026, "bond_order": 0.39, "charge": -0.76, "hydrogen_bonds_accepted": 0}, {"atoms": "Si2–O10", "group": "O", "length_ang": 1.618, "bond_order": 0.85, "charge": -1.07, "hydrogen_bonds_accepted": 3}]}], "barrier": {"at_25_C_kJ_per_mol": {"ωB97M-V": 109.7, "PBE0-D3(BJ)": 98.1, "r²SCAN-D4": 96.2, "LC-ωPBE-D3(BJ)": 102.3, "ωB97M-V in C-PCM": 127.5}, "range_over_the_methods_kJ_per_mol": 31.3, "that_range_as_percent_of_ωB97M-V's_barrier": 29, "by_ωB97M-V_it_runs": "from the separate reactants to saddle 3", "its_parts_by_ωB97M-V_kJ_per_mol": {"energy_in_a_vacuum": 126.8, "the_continuum": -91.4, "zero_point_energy": 12.0, "thermal_enthalpy": -8.6, "minus_T_times_entropy": 71.0}, "the_same_rise_by_the_structures'_B3LYP-D4_kJ_per_mol": 113.5}, "rates": [{"celsius": 25, "barrier_by_ωB97M-V_kJ_per_mol": 109.7, "log10_of_the_rate_per_second_with_1_mol_per_L_of_etchant": {"ωB97M-V": -6.4, "PBE0-D3(BJ)": -4.4, "r²SCAN-D4": -4.1, "LC-ωPBE-D3(BJ)": -5.1, "ωB97M-V in C-PCM": -9.5}, "log10_of_the_dilute_rate_constant_from_the_separate_reactants_by_ωB97M-V_L_per_mol_s": -6.4}, {"celsius": 80, "barrier_by_ωB97M-V_kJ_per_mol": 122.6, "log10_of_the_rate_per_second_with_1_mol_per_L_of_etchant": {"ωB97M-V": -5.3, "PBE0-D3(BJ)": -3.5, "r²SCAN-D4": -3.0, "LC-ωPBE-D3(BJ)": -4.2, "ωB97M-V in C-PCM": -7.9}}], "other_minima": [{"point": "intermediate 3", "what": "an adduct", "molecules": "Si₂H₁₂N₄O + NH₃ + 2 H₂O", "free_energy_at_25_C_kJ_per_mol": {"ωB97M-V": 5.4, "PBE0-D3(BJ)": 5.5, "r²SCAN-D4": -2.0, "LC-ωPBE-D3(BJ)": 5.4, "ωB97M-V in C-PCM": 10.0}, "energy_without_thermal_terms_by_ωB97M-V_kJ_per_mol": -69.3, "centre": "Si2", "centre's_charge": 1.71, "centre's_neighbours": [{"atoms": "Si2–N5", "group": "NH(Si), which leaves", "length_ang": 1.752, "bond_order": 0.73, "charge": -1.18, "hydrogen_bonds_accepted": 0}, {"atoms": "Si2–N1", "group": "NH₃", "length_ang": 2.129, "bond_order": 0.34, "charge": -0.77, "hydrogen_bonds_accepted": 0, "angle_from_the_leaving_atom": 86}, {"atoms": "Si2–N3", "group": "NH₂", "length_ang": 1.734, "bond_order": 0.79, "charge": -1.04, "hydrogen_bonds_accepted": 0, "angle_from_the_leaving_atom": 120}, {"atoms": "Si2–N4", "group": "NH₂", "length_ang": 1.769, "bond_order": 0.7, "charge": -1.0, "hydrogen_bonds_accepted": 1, "angle_from_the_leaving_atom": 118}, {"atoms": "Si2–O10", "group": "OH", "length_ang": 1.731, "bond_order": 0.59, "charge": -0.92, "hydrogen_bonds_accepted": 1, "angle_from_the_leaving_atom": 95}]}], "net_reaction": {"about": "That bond's reaction with the neutral reagent, between separate molecules in the continuum with no explicit water, each at 1 mol/L but for water, which is pure. Against eight measured equilibria, ωB97M-V's net reactions are 28 kJ/mol (109%) too favourable for the four in which HF replaces a borate's OH, and 6 (47%) off on average for the rest.", "smiles": "N + N[Si](N)(N)N[SiH3] >> N[SiH3] + N[Si](N)(N)N", "free_energy_at_25_C_kJ_per_mol": {"ωB97M-V": 11.3, "PBE0-D3(BJ)": 12.2, "r²SCAN-D4": 11.6, "LC-ωPBE-D3(BJ)": 12.8, "CCSD(T)": 12.3, "ωB97M-V in C-PCM": 11.4}, "energy_without_thermal_terms_by_ωB97M-V_kJ_per_mol": 17.7}, "other_saddles_or_held_points": {"about": "These are the structures' own B3LYP-D4 energies, with no thermal terms, above the reactants' complex. None is on the paths above.", "list": [{"between": ["intermediate 3", "an adduct"], "is_a_saddle": true, "energy_kJ_per_mol": 63.4, "changing_bonds_ang": ["Si–N 2.46"]}, {"between": ["the reactants' complex", "intermediate 3"], "is_a_saddle": true, "energy_kJ_per_mol": 77.2, "changing_bonds_ang": ["Si–O 2.73"]}, {"between": ["the products' complex", "an adduct"], "is_a_saddle": true, "energy_kJ_per_mol": 89.6, "changing_bonds_ang": ["Si–N 2.67"]}, {"between": ["an adduct", "a side reaction's product"], "is_a_saddle": true, "energy_kJ_per_mol": 94.6, "changing_bonds_ang": ["N–H 1.24", "Si–N 2.70", "O–H 1.28"]}, {"between": ["the products' complex", "intermediate 1"], "is_a_saddle": true, "energy_kJ_per_mol": 110.8, "changing_bonds_ang": ["Si–N 2.00", "N–H 1.25", "O–H 1.93", "O–H 1.27"]}, {"between": ["the products' complex", "an adduct"], "is_a_saddle": true, "energy_kJ_per_mol": 150.3, "changing_bonds_ang": ["Si–N 2.68"]}]}, "starts_in_the_search": 9143, "series": ["Si–NHSiH₃, with NH₂ or OH on the centre, in which what changes is the number of OH groups on the centre", "Si–NHSiH₃, with NH₂ or F on the centre, in which what changes is the number of F groups on the centre", "Si–NHSiH₃, with NH₂ or H on the centre, in which what changes is the number of H groups on the centre", "Si–NHSiH₃, with NH₂ or CH₃ on the centre, in which what changes is the number of CH₃ groups on the centre", "Si–NHSiH₃, with NH₂ or SiH₃ on the centre, in which what changes is the number of SiH₃ groups on the centre", "Si–NHSiH₃, with NH₂ or OSiH₃ on the centre, in which what changes is the number of OSiH₃ groups on the centre", "Si(NH₂)–NHSiH₃, with NH₂ or NHSiH₃ on the centre, in which what changes is the number of NHSiH₃ groups on the centre", "Si(NH₂)₃ bound to N, in which what changes is the group that leaves", "Si(NH₂)₃ bound to SiH₃ through a bridge, in which what changes is the bridge", "Si(NH₂)₃–NHSiH₃ with each etchant"], "structures_ang": {"the separate cluster": ["N -0.501 1.489 0.628", "Si 0.413 0.029 0.599", "N 2.025 0.571 0.354", "N 0.536 -1.035 1.945", "N -0.399 -0.903 -0.616", "Si -1.293 -0.331 -1.976", "H -0.137 2.301 1.121", "H -1.515 1.454 0.710", "H 2.795 -0.093 0.399", "H 2.219 1.297 -0.332", "H -0.263 -1.604 2.216", "H 1.068 -0.753 2.766", "H -0.229 -1.908 -0.598", "H -1.598 -1.494 -2.849", "H -0.539 0.672 -2.774", "H -2.581 0.309 -1.592"], "the reactants' complex": ["N -0.137 -1.830 -1.337", "Si 1.089 -1.022 -0.414", "N 2.732 -1.514 -0.424", "N 1.073 0.604 -1.022", "N 0.606 -1.212 1.228", "Si 1.582 -1.057 2.645", "N -2.129 2.159 -1.805", "O -2.221 0.433 1.709", "O -2.612 -0.428 -0.910", "O -0.129 2.204 0.983", "H -0.369 -2.782 -1.052", "H -0.043 -1.808 -2.353", "H 3.008 -2.403 -0.011", "H 3.325 -1.293 -1.221", "H -2.415 0.070 0.812", "H 1.971 1.067 -1.161", "H -0.395 -1.100 1.402", "H 0.681 -1.094 3.824", "H 2.565 -2.165 2.764", "H 2.355 0.214 2.688", "H -1.627 2.637 -1.053", "H -1.535 2.217 -2.636", "H -2.964 2.714 -2.003", "H -1.497 1.075 1.540", "H 0.462 0.812 -1.812", "H -1.774 -0.926 -1.082", "H -2.448 0.487 -1.282", "H 0.525 2.298 1.692", "H 0.322 1.642 0.295"], "saddle 1": ["N 1.390 -0.556 0.358", "Si -0.266 -0.042 0.152", "N -0.081 0.672 -1.465", "N -1.478 -1.236 -0.237", "N -0.730 1.310 1.136", "Si -1.012 2.930 0.618", "N -0.464 -1.225 2.379", "O 2.934 1.670 1.094", "O -0.068 -3.327 -1.566", "O 0.955 -1.250 -3.204", "H 1.605 -1.233 1.085", "H 1.839 -0.861 -0.506", "H -0.931 1.012 -1.916", "H 0.628 1.401 -1.555", "H -2.070 -0.994 -1.034", "H -2.073 -1.581 0.512", "H -0.888 1.149 2.128", "H 0.194 3.573 0.029", "H -1.423 3.717 1.810", "H -2.089 3.039 -0.404", "H -0.298 -2.230 2.279", "H 0.210 -0.887 3.071", "H -1.388 -1.128 2.807", "H 2.322 2.301 1.500", "H 2.360 0.892 0.843", "H 0.351 -2.737 -2.229", "H -0.586 -2.681 -1.019", "H 0.557 -0.544 -2.612", "H 0.500 -1.153 -4.054"], "intermediate 1": ["N 1.443 -0.572 0.312", "Si -0.256 -0.110 0.265", "N -0.119 0.619 -1.393", "N -1.497 -1.264 -0.201", "N -0.695 1.336 1.152", "Si -0.969 2.914 0.521", "N -0.350 -1.102 2.170", "O 2.824 1.567 1.486", "O -0.080 -3.339 -1.539", "O 0.834 -1.235 -3.188", "H 1.739 -1.347 0.901", "H 1.883 -0.682 -0.601", "H -0.984 0.983 -1.796", "H 0.587 1.349 -1.496", "H -2.045 -1.013 -1.023", "H -2.129 -1.630 0.508", "H -0.837 1.271 2.159", "H 0.229 3.512 -0.128", "H -1.352 3.790 1.661", "H -2.065 2.972 -0.485", "H -0.172 -2.107 2.088", "H 0.342 -0.737 2.832", "H -1.263 -1.005 2.622", "H 2.134 2.137 1.858", "H 2.318 0.816 1.063", "H 0.310 -2.737 -2.211", "H -0.600 -2.703 -0.982", "H 0.453 -0.544 -2.552", "H 0.320 -1.138 -4.003"], "saddle 2": ["N 1.915 -0.073 -0.569", "Si 1.005 -0.042 0.918", "N 1.267 1.285 2.013", "N 0.044 -1.415 1.382", "N -0.465 0.813 0.034", "Si -0.216 2.282 -0.922", "N 2.603 -0.959 1.818", "O -1.585 -0.826 -1.534", "O -2.603 0.565 -3.547", "O -3.358 -1.885 0.135", "H 1.420 -0.133 -1.456", "H 2.793 -0.579 -0.643", "H 0.557 1.999 2.142", "H 1.823 1.187 2.858", "H -0.965 -1.407 1.265", "H 0.309 -2.022 2.152", "H -0.975 0.003 -0.720", "H 0.264 1.894 -2.266", "H -1.523 2.974 -1.054", "H 0.753 3.208 -0.295", "H 3.467 -0.416 1.722", "H 2.790 -1.882 1.414", "H 2.464 -1.105 2.823", "H -2.667 -1.526 -0.500", "H -0.933 -1.478 -1.829", "H -1.888 1.129 -3.877", "H -1.199 0.981 0.731", "H -2.187 0.033 -2.802", "H -2.912 -2.604 0.605"], "intermediate 2": ["N -0.126 0.410 -2.677", "Si 0.069 0.538 -0.967", "N 1.674 0.645 -0.253", "N -1.304 0.738 0.078", "N -0.013 -1.385 -0.724", "Si -1.564 -2.236 -0.956", "N 0.124 2.551 -1.199", "O -0.332 -0.329 3.352", "O 0.735 -1.971 1.692", "O 1.330 1.702 2.369", "H -0.084 1.198 -3.316", "H -0.128 -0.472 -3.178", "H 2.318 1.324 -0.658", "H 2.183 -0.226 -0.114", "H -1.611 1.664 0.364", "H -1.437 0.095 0.854", "H 0.703 -1.810 -1.325", "H -2.321 -1.672 -2.092", "H -1.260 -3.662 -1.227", "H -2.339 -2.127 0.297", "H 0.291 3.028 -0.308", "H 0.864 2.861 -1.837", "H -0.753 2.926 -1.573", "H 0.080 -1.031 2.719", "H -0.087 -0.612 4.245", "H 0.473 -2.886 1.864", "H 0.325 -1.640 0.328", "H 1.462 1.339 1.454", "H 0.731 1.042 2.789"], "saddle 3": ["N -1.090 2.531 0.158", "Si -0.315 0.985 0.158", "N 0.454 1.163 1.856", "N 1.238 0.734 -0.613", "N -1.193 0.714 -1.806", "Si -1.085 -0.851 -2.670", "N -1.239 -0.437 0.613", "O -0.031 -3.003 0.227", "O 1.741 -0.824 2.746", "O 2.445 -1.696 0.337", "H -1.484 2.973 -0.667", "H -0.842 3.224 0.859", "H 1.126 1.935 1.895", "H -0.251 1.387 2.564", "H 2.016 1.219 -0.167", "H 1.324 0.878 -1.617", "H -2.180 0.975 -1.697", "H -1.467 -0.646 -4.088", "H 0.305 -1.335 -2.589", "H -2.032 -1.779 -2.022", "H -2.160 -0.548 0.194", "H -1.346 -0.574 1.618", "H -0.495 -2.133 0.323", "H -0.793 1.463 -2.383", "H 0.912 -2.722 0.222", "H 1.053 0.182 2.280", "H 1.101 -1.440 3.130", "H 2.244 -1.438 1.290", "H 2.046 -0.935 -0.152"], "the products' complex": ["N 1.731 1.614 -0.353", "Si 0.061 1.218 -0.658", "N -0.704 1.877 -2.076", "N 0.681 -0.345 -1.761", "N 1.200 -1.881 0.854", "Si 0.688 -3.520 0.956", "N -0.456 2.905 0.336", "O -0.819 0.698 2.923", "O -2.426 -1.466 -0.602", "O -0.757 0.271 0.368", "H 2.457 0.910 -0.463", "H 1.984 2.250 0.398", "H -0.911 1.291 -2.880", "H -1.385 2.629 -2.010", "H -0.109 -0.832 -2.194", "H 1.130 -1.029 -1.133", "H 0.484 -1.136 0.847", "H 0.067 -3.933 2.250", "H 1.859 -4.406 0.730", "H -0.326 -3.753 -0.105", "H -1.474 3.014 0.363", "H -0.151 2.859 1.312", "H -0.073 3.770 -0.058", "H -1.611 1.227 3.093", "H -0.811 0.553 1.916", "H -1.759 -0.795 -0.229", "H -1.919 -2.283 -0.717", "H 1.341 -0.117 -2.509", "H 2.008 -1.589 1.403"], "intermediate 3": ["N 2.122 -0.682 1.578", "Si 0.515 -0.289 0.238", "N 0.367 1.202 1.111", "N -0.197 -1.766 0.901", "N 1.697 -0.439 -1.047", "Si 1.323 -0.638 -2.714", "N -1.089 2.537 -1.893", "O -3.212 -0.014 0.557", "O -1.943 -1.046 2.918", "O -0.828 -0.015 -0.818", "H 2.838 0.048 1.548", "H 2.598 -1.565 1.374", "H 0.837 1.408 1.987", "H -0.472 1.763 1.002", "H -0.873 -2.207 0.277", "H -2.920 -0.316 1.442", "H 2.681 -0.556 -0.816", "H 2.606 -0.917 -3.419", "H 0.727 0.561 -3.361", "H 0.410 -1.778 -2.997", "H -1.646 3.153 -1.296", "H -1.538 2.535 -2.811", "H -0.181 2.991 -2.015", "H 0.430 -2.492 1.246", "H -2.374 -0.023 0.029", "H 1.804 -0.740 2.550", "H -1.247 -1.308 2.238", "H -1.548 -0.305 3.402", "H -0.887 0.901 -1.212"]}, "run_times": ["search by a learned potential (OrbMol-v2) plus a model of solvation (29 atoms): 838 s on 32 vCPUs (Intel Xeon).", "convergence of saddles, with the descents to their ends, by B3LYP-D4 in C-PCM water, in PySCF, 12 runs (29 atoms): 65 to 1,100 s each on 8 vCPUs (AMD EPYC).", "relaxation of the lowest candidates by B3LYP-D4 in C-PCM water, in PySCF, 6 runs (29 atoms): 54 to 521 s each on 8 vCPUs (AMD EPYC, Intel Xeon).", "vibrations by B3LYP-D4 in C-PCM water, in PySCF, 9 runs (16 to 29 atoms): 174 to 1,357 s each on 16 vCPUs (AMD EPYC, Intel Xeon).", "def2-TZVPD single points in PySCF, in four functionals in SMD water, and in ωB97M-V also in C-PCM and a vacuum, 14 runs (4 to 29 atoms): 14 to 1,105 s each on 4 vCPUs (AMD EPYC, Intel Xeon).", "search by a learned potential (OrbMol-v2) plus a model of solvation, 3 runs (13 to 16 atoms): 174 to 248 s each on 16 vCPUs (AMD EPYC).", "relaxation of the lowest candidates by B3LYP-D4 in C-PCM water, in PySCF, 5 runs (4 to 16 atoms): 19 to 183 s each on 4 vCPUs (AMD EPYC, Intel Xeon).", "vibrations by B3LYP-D4 in C-PCM water, in PySCF, 4 runs (4 to 13 atoms): 12 to 189 s each on 4 vCPUs (AMD EPYC).", "search by a learned potential (OrbMol-v2) plus a model of solvation, 2 runs (4 to 7 atoms): 14 to 22 s each on 4 vCPUs (AMD EPYC)."]}